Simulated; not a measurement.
{"formula": "NdNi2B2C", "space_group": "I4/mmm", "property": "optical response and colour of a metal", "method": {"name": "r²SCAN", "program": "our DFT code", "known_error": "In our tests on 21 metals, its reflectance near 633 nm missed the measured one by 4 percentage points in the median, but by 19 to 28 in copper, TiN and AuAl₂, and in an earlier test by 38 in VN."}, "notes": ["The spectrum is that of independent particles, without local fields or spin–orbit coupling. The free electrons' damping isn't calculated, but taken as 0.1 eV. The transitions between bands are smeared by 0.1 eV, and their lifetimes, which would smooth peaks and dips, are left out.", "A reflectance is a flat surface's at normal incidence, and the colour is that of its mirror reflection in daylight. They and ε are means over polarisations. The film is free-standing and has that mean ε, and the sunlight is AM1.5G. The sphere is far smaller than the wavelength, and a value for a range is a mean over photon energy.", "The 4f electrons of Nd are held in the core, so every transition from or to them is missing.", "The lowest plasmon is taken as the first energy at which ε₁ rises through zero with an ε₂ under 2, or under 5 if that zero is sharp. The strongest peak of energy loss can lie far higher. Over 8 eV ε₁ often grazes zero, so the plasmon can be many eV wide, and another zero could have counted. Its energy hasn't been tested against measurement.", "The remaining notes are on the crystal's structure and ground state.", "Nd is calculated as trivalent, with its 4f electrons held in the core, so their moment and levels are left out. Its PAW file is pslibrary's, regenerated with an added f projector that was set by agreement with VASP."], "values": {"unscreened_plasma_energy_of_free_electrons_eV": 4.64, "least_unscreened_plasma_energy_over_polarisations_eV": 3.77, "polarisation_of_plasmon_and_onset": "across c", "interband_onset_eV": null, "reflectance_percent": {"450 nm": 54, "550 nm": 49, "633 nm": 47, "650 nm": 47}, "permittivity_at_633_nm": {"ε1": 6.0, "ε2": 18}, "interband_ε2": {"0.5 eV": 20, "0.75 eV": 9.7, "1 eV": 10, "1.25 eV": 12, "1.5 eV": 15, "2 eV": 18, "3 eV": 12, "5 eV": 6.3}, "colour_CIELAB": {"L*": 75, "a*": 0, "b*": -4, "C*": 4}, "sunlight_absorbed_by_an_opaque_piece_percent": 46, "daylight_through_a_10_nm_film_percent": 23, "absorption_of_a_small_sphere_in_water_um2_per_um3": {"400 to 700 nm": 16, "700 to 1350 nm": 8.2}, "mean_interband_ε2_from_800_to_2500_nm": 12}, "structure": {"cell": {"a": 3.678, "c": 9.995}, "sites": [["Nd", "2a", 0, 0, 0], ["Ni", "4d", 0, 0.5, 0.25], ["B", "4e", 0, 0, 0.3504], ["C", "2b", 0, 0, 0.5]], "relaxed_in": "r²SCAN", "starting_structure": "a calculated one from the Materials Project"}, "ground_state": {"method": "r²SCAN", "program": "our DFT code", "energy_above_hull_meV_per_atom": 0, "magnetic_order_without_4f_moments": "none"}, "notes_on_the_results": {"notes": ["The free electrons' plasma energy is 4.64 eV (5.0 across c and 3.8 along c). The plasmon is given for light polarised across c, where the crystal conducts best. That polarisation's ε₁ first rises through zero at 1.46 eV, but with an ε₂ of 11 that is too damped to count as a plasmon. The lowest zero that is sharp, or has little loss, is the plasmon at 15.85 eV. By axis, the lowest plasmons are: none under 8 eV (a zero at 1.46 eV is too damped) across c and 4.81 eV (a zero at 0.86 eV is too damped) along c.", "Up to 8 eV, the mean ε₂ of the transitions between bands has a local peak of 19 at 2.5 eV. For light polarised across c, the ε₂ of the transitions between bands is already over 1 at 0.3 eV, the lowest energy that is looked at, so no onset is given. A clear window, in which it stays under 1 just above the plasmon, is looked for only where the plasmon lies under 5 eV.", "At 633 nm, by axis, ε is 2.7 + 12i across c and 13 + 30i along c. Depending on the polarisation, it reflects 42% across c and 56% along c, a contrast of 13 points by the unrounded values.", "The absorption of a small sphere of it in water has no strong, clear peak between 0.5 and 5 eV, but rises to 54 μm² per μm³ by 5 eV. The sphere's plasmon needs ε₁ near −3.5 and a small ε₂.", "From 0.98 eV to 1.10 eV the crystal is hyperbolic: ε₁ is negative for one polarisation and positive for another, and in both larger in size than ε₂. The loss matters least at 1.04 eV, where ε is −15 + 13i across c and 14 + 12i along c. Its lower end is set by the positive ε₁, and just beyond it ε is 9.6 + 9.9i along c. Its upper end is set by the negative ε₁, and just beyond it ε is −12 + 12i across c."]}, "run_times": {"this_property": ["Our DFT code, r²SCAN single point with independent-particle optics (6 atoms, 864 k-points, 38 empty bands): 5.8 min on 4 vCPUs (Intel Xeon)."]}}